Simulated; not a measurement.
{"formula": "Sr2MgAg6", "space_group": "P-3m1", "property": "orbital make-up of the electronic states", "method": {"name": "r²SCAN, with Löwdin's projections of the states", "program": "our DFT code", "known_error": "In our tests on 61 crystals, our DFT code and VASP agreed within 0.05 eV on a centre and 1 point on a share nine times in ten, but another choice of orbitals often changes a share by 10 to 60% of itself, and typically moves a centre by 0.1 eV, or by 0.3 for an early metal's d and 0.7 for a metal's p."}, "notes": ["Our DFT code projects the states on free atoms' orbitals, made orthogonal by Löwdin's method, and our own script averages over energy, so counts and shares are approximate.", "A shell's centre is the mean energy of the middle 80% of its filled states, over all its element's atoms, and its marks are the means around their 10% and 90% points. Its count includes its share of the bonds, so a formally empty shell has one too.", "Energies are from the Fermi level, and states are counted down to −12 eV. A shell may have gaps between its marks, so its centre is a mean and needn't be a level. Weight in a distant band can pull a mark far out, and the centre too.", "Densities of states are of both spins, and are converged to about 5%, except beside narrow peaks and in dips. Those at the Fermi level are averaged over about 0.1 eV, so beside a steep edge they take in its tail.", "The empty d shell of Sr is projected on for the shares, and not for the counts.", "The d shell of Sr is wide enough to take in part of the neighbours' states, so its weight at the Fermi level can be too high."], "caution": "Some of these results are doubtful; see the notes after them.", "structure": {"cell": {"a": 6.232, "c": 6.202}, "sites": [["Sr", "2d", "1/3", "2/3", 0.1569], ["Mg", "1a", 0, 0, 0], ["Ag", "6i", 0.1787, 0.8213, 0.6664]], "relaxed_in": "r²SCAN", "starting_structure": "a calculated one from the Alexandria database"}, "values": {"filled_shells": {"Ag 4d": {"electrons_per_atom": 9.9, "centre_eV": -4.88, "lower_mark_eV": -5.7, "upper_mark_eV": -4.0}}, "states_at_the_fermi_level_per_eV_per_atom": 0.44, "mean_states_per_eV_per_atom_in_ranges_from_the_fermi_level": {"−1.5 to 0 eV": 0.34, "−0.3 to 0 eV": 0.4, "0 to 0.3 eV": 0.37, "0 to 1.5 eV": 0.44}, "shares_at_the_fermi_level_percent": {"Sr 4d": 34, "Ag 4d": 6, "the rest": 60}, "states_at_the_fermi_level_per_eV_per_atom_of_its_element": {"Sr 4d": 0.68, "Ag 4d": 0.039}}, "ground_state": {"method": "r²SCAN", "program": "our DFT code", "energy_above_hull_meV_per_atom": 78, "magnetic_order": "none"}, "notes_on_the_results": {"notes": ["Within 1.5 eV of the Fermi level the density of states, per eV and atom and averaged over about 0.1 eV, is highest (0.55) at +1.45 eV. Within 1.5 eV of the Fermi level it is lowest (0.24) at the lower end of that range.", "The rest of the states lies in shells that aren't named, such as most elements' outer s, or in no orbital, as between the atoms. At the Fermi level it is so large that the named shells are a poor description. Most metals' empty p shells aren't projected on, so their neighbours' counts and shares take in part of that weight."]}, "run_times": {"this_property": ["Our DFT code, r²SCAN single point with density of states, 2 runs (9 atoms, 294 k-points, 1,584-point k-mesh for the density of states): 18 to 20 s each on 16 vCPUs (AMD EPYC).", "Of these, the runs added for the analysis of the shells (methods run: r²SCAN) used 4.8 vCPU-minutes.", "Of these, the runs added for the analysis of the Fermi level (methods run: r²SCAN) used 5.3 vCPU-minutes.", "A calculation may also rest on runs that weren't added for it."]}}